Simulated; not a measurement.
{"formula": "Ce4C2IBr4", "space_group": "C2/m", "property": "magnetic ground state among collinear orders", "method": {"name": "r²SCAN+rVV10", "program": "dft", "known_error": "On compounds of Ce, Yb and the actinides in our tests, it told rightly whether a magnet has a net moment or is an antiferromagnet in 29 of 41, and gave moments to 30 of 43 that have no magnetic order. Its competing phases and elements may have used any of our builds. Put on one zero, their energies agreed within 0.13 meV per atom in nine of ten, but about one magnetic run in fifty ended in another state."}, "notes": ["The moments are spins alone, and a site's is that within a sphere whose radius is about 0.4 of its atom's shortest bond.", "A label such as Ce1 counts that element's sites, in the structure's order.", "The values with spin–orbit coupling rest on a further run, with no atom moved and the spins started along c. All the others leave it out. A small change in Ce's spin doesn't show that the coupling matters little.", "The polarisation is averaged over about 0.1 eV.", "r²SCAN leaves the 4f electron of trivalent Ce at the Fermi level, which can make an insulator a metal. A partly filled 4f shell has several states in r²SCAN, and a calculation can end in one that is up to 0.1 eV per atom above the lowest.", "Without a U, r²SCAN+rVV10 can turn an insulating oxide or halide with moments into a metal.", "r²SCAN+rVV10 can give a metal moments that are too large, or that the real one lacks, and can choose the wrong order.", "The moment on Ce is the spin alone, without the orbital moment, which opposes the spin and is usually larger."], "caution": "Some of these results are doubtful; see the notes after them.", "values": {"magnetic_order": "ferrimagnetic", "kind_of_order_is_decided_in_this_method": false, "net_moment_μB_per_formula_unit": 0.28, "magnetisation_T": 0.01, "site_moments_μB": {"Ce1": 0.96, "Ce2": -0.98}, "spin_polarisation_at_fermi_level_percent": 27, "with_spin_orbit": {"sizes_of_spin_moments_μB": {"Ce": 0.96}, "net_spin_moment_μB_per_formula_unit": 0.25}, "without_it_on_the_same_k_points": {"sizes_of_spin_moments_μB": {"Ce": 0.97}, "net_spin_moment_μB_per_formula_unit": 0.24}, "list_of_orders_from_another_structure_or_filling": [{"order": "spins opposed in none of the Ce1–Ce2 pairs at 3.93 Å, all of the Ce2–Ce2 pairs at 5.25 Å, none of the Ce1–Ce2 pairs at 6.33 Å and all of the Ce2–Ce2 pairs at 6.58 Å", "energy_meV_per_magnetic_atom": -32}, {"order": "spins opposed in half of the Ce1–Ce2 pairs at 3.93 Å, none of the Ce2–Ce2 pairs at 5.25 Å, all of the Ce1–Ce2 pairs at 6.33 Å and all of the Ce2–Ce2 pairs at 6.58 Å", "energy_meV_per_magnetic_atom": -31}, {"order": "spins opposed in half of the Ce1–Ce2 pairs at 3.93 Å, none of the Ce2–Ce2 pairs at 5.25 Å, none of the Ce1–Ce2 pairs at 6.33 Å and all of the Ce2–Ce2 pairs at 6.58 Å", "energy_meV_per_magnetic_atom": -31}, {"order": "the ground state's order (spins opposed in all of the Ce1–Ce2 pairs at 3.93 Å, none of the Ce2–Ce2 pairs at 5.25 Å, all of the Ce1–Ce2 pairs at 6.33 Å and none of the Ce2–Ce2 pairs at 6.58 Å)", "energy_meV_per_magnetic_atom": -6.4}, {"order": "parallel spins", "energy_meV_per_magnetic_atom": 0}]}, "structure": {"cell": {"a": 19.295, "b": 3.959, "c": 8.566, "beta": 108.21}, "sites": [["Ce", "4i", 0.163, 0, 0.6185], ["Ce", "4i", 0.5009, 0, 0.693], ["C", "4i", 0.0386, 0, 0.5278], ["I", "2a", 0, 0, 0], ["Br", "4i", 0.3344, 0, 0.6535], ["Br", "4i", 0.3352, 0, 0.1187]], "relaxed_in": "r²SCAN+rVV10", "starting_structure": "a calculated one from the Open Quantum Materials Database"}, "ground_state": {"method": "r²SCAN+rVV10", "program": "dft", "energy_above_hull_meV_per_atom": 1}, "notes_on_the_results": {"notes": ["By their coarse meshes of k-points, the list's energies can be several meV off.", "The magnetic order is undecided, since the lowest states are too close to rank with confidence. One of them has a net moment of 2.2 μB per formula unit, and the values are for another. Spins are parallel out to 3.29 Å, and opposed in all of the Ce1–Ce2 pairs at 3.92 Å and in none of the Ce1–Ce1 pairs at 3.96 Å. The pairs that I or Br bridges at over 140° are Ce–Br–Ce at 6.35 Å (179°), all opposed; and Ce–I–Ce at 6.59 Å (180°), all parallel.", "This is the lowest state found from 27 collinear starts. The list's distances and energies, per Ce, are from rougher runs with fewer k-points, on the structure to which parallel spins first relaxed. With the two compared states relaxed and with the full k-points, this state lies 2.6 meV per Ce below parallel spins. The order that is lowest in the list was relaxed too, and ended clearly higher. The list leaves out further states, from −30 up.", "Parallel spins gain 39 meV per Ce by a distortion that changes the crystal's symmetry, to which an opposed order led, and the comparison allows for that. Much of that gain may come from another filling of the f orbitals, and not from the atoms' moves.", "The list is from before parallel spins gained 39 meV per Ce, so its differences hold much of that gain, and aren't couplings of the spins."]}}